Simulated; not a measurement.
{"formula": "AgP3O8", "space_group": "C2/m", "property": "elastic stiffness", "method": {"name": "r²SCAN, from the stresses under small strains with the atoms relaxed, at 0 K", "program": "dft", "known_error": "In our tests of r²SCAN on semiconductors and insulators without moments, the bulk modulus was typically 6% from the measured one (167 crystals), and the shear modulus 4%, mostly too high (57)."}, "notes": ["The remaining notes are on the crystal's structure and ground state.", "r²SCAN puts Cu's and Ag's filled d levels too high, so such a compound's gap is typically 0.8 to 1.5 eV too narrow, and can close."], "caution": "Some of these results are doubtful; see the notes after them.", "structure": {"cell": {"a": 7.595, "b": 4.857, "c": 7.734, "beta": 86.93}, "sites": [["Ag", "2a", 0, 0, 0], ["P", "2c", 0, 0, 0.5], ["P", "4i", 0.3412, 0, 0.689], ["O", "4i", 0.2129, 0, 0.5398], ["O", "4i", 0.2663, 0, 0.8689], ["O", "8j", 0.0369, 0.2436, 0.3437]], "relaxed_in": "r²SCAN", "starting_structure": "a calculated one from the Open Quantum Materials Database"}, "values": {"bulk_modulus_GPa": null, "shear_modulus_GPa": null, "young_modulus_GPa": null, "poisson_ratio": null, "elastically_stable": null, "elastic_constants_GPa": null, "density_g_per_cm3": 3.83}, "ground_state": {"method": "r²SCAN", "program": "dft", "energy_above_hull_meV_per_atom": 42, "magnetic_order": "none"}, "notes_on_the_results": {"notes": ["A strain of about 1% moves atoms by up to 0.19 Å, too far for the stresses to be taken as linear in it, so there are no reliable elastic constants. The crystal is very soft along that motion, or unstable. Atoms of the site O3, counting that element's sites in the structure's order, move furthest, one of them roughly along [11−1], under the strain ε₂ = −1%, ε₄ = −1.5%, ε₆ = −0.1% (x along a and y in the plane of a and b).", "A linear fit to the stresses all the same gives, in GPa, C₁₁ = 172, C₁₂ = 98.3, C₁₃ = 37.8, C₂₂ = 250, C₂₃ = 34.0, C₃₃ = 75.7, C₄₄ = 10.0, C₅₅ = 41.8, C₆₆ = −40.7, C₁₅ = −41.8, C₂₅ = −13.7, C₃₅ = −43.6, C₄₆ = −61.8 (atoms relaxed under strains of about 1%, x along a and y in the plane of a and b). By those the crystal would be mechanically unstable, but such a fit can't show that it is. These numbers may be far off, and don't count as results."]}, "run_times": {"this_property": ["r²SCAN relaxation in a fixed cell for the elastic constants, 8 runs (12 atoms, 128 k-points): from 11 s (6 steps) to 22 s (8 steps) on 16 vCPUs (AMD EPYC), summing to 2.1 min."]}}